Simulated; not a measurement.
{"series": "Responses to fields and strains: ZrO2 with 2n N on anion sites and n anion vacancies, in a cell of 32 formula units, stress-free", "what_changes": "the number n", "about": "These values are gathered from the members' own records, and the series may have further members that aren't given here. A pair of members is compared in the methods that have both. The methods disagree on it if two put it in opposite orders, each by more than any stated margin, and it's otherwise too close to tell if one is within that margin. Signs are counted likewise. A percentage is null where the mean size is within the margin. Agreement between methods doesn't show that they're right.", "quantities": [{"quantity": "the polar phase's mean static permittivity", "methods_and_checks": ["DFT, for one domain at 0 K, from structures that the learned potential PET-MAD proposed. Each functional has its own relaxations. Against measurements, the static permittivity of stress-free cells in r²SCAN+rVV10 had errors of −31 to +145% (8 values) in HfO2 and its alloys and −11 to +27% (6 values) in ZrO2 and its alloys."], "members": [{"member": "n = 0 (Zr32O64)", "r²SCAN+rVV10": 25.0, "r²SCAN": 25.8, "PBEsol": 26.4, "LDA": 24.5, "HSE06": 24.8}, {"member": "n = 1 (Zr32O61N2)", "r²SCAN+rVV10": 25.0, "r²SCAN": 25.7, "PBEsol": 26.3, "LDA": 24.6, "HSE06": 24.6}, {"member": "n = 2 (Zr32O58N4)", "note": "In every method the polar cell lies 26 to 28% of the way from the pure phase to the tetragonal phase, so its piezoelectric constants can be far from an undistorted one's. Of two searches for the stress-free polar phase, before any neutral vacancy was added, the less distorted cell was kept, which lay 26% of the way to another phase or variant. The other, at 29%, was 15 meV per formula unit lower in r²SCAN+rVV10.", "r²SCAN+rVV10": 27.8, "r²SCAN": 28.4, "PBEsol": 29.1, "LDA": 28.6, "HSE06": 27.0}], "agreement": {"margin": 0.3, "all methods": {"on_each_member's_sign": {"agree": 3, "disagree": 0}, "on_each_pair's_order": {"agree": 2, "disagree": 0, "too_close_to_tell": 1}}, "r²SCAN against r²SCAN+rVV10": {"on_each_member's_sign": {"agree": 3, "disagree": 0}, "on_each_pair's_order": {"agree": 2, "disagree": 0, "too_close_to_tell": 1}, "mean_difference": 0.7, "mean_absolute_difference_as_percent_of_the_mean_size": 2.7, "mean_absolute_difference_in_changes_between_members_as_percent_of_their_mean_size": 7.1}, "PBEsol against r²SCAN+rVV10": {"on_each_member's_sign": {"agree": 3, "disagree": 0}, "on_each_pair's_order": {"agree": 2, "disagree": 0, "too_close_to_tell": 1}, "mean_difference": 1.33, "mean_absolute_difference_as_percent_of_the_mean_size": 5.1, "mean_absolute_difference_in_changes_between_members_as_percent_of_their_mean_size": 3.6}, "LDA against r²SCAN+rVV10": {"on_each_member's_sign": {"agree": 3, "disagree": 0}, "on_each_pair's_order": {"agree": 2, "disagree": 0, "too_close_to_tell": 1}, "mean_difference": -0.0333, "mean_absolute_difference_as_percent_of_the_mean_size": 2.2, "mean_absolute_difference_in_changes_between_members_as_percent_of_their_mean_size": 46.4}, "HSE06 against r²SCAN+rVV10": {"on_each_member's_sign": {"agree": 3, "disagree": 0}, "on_each_pair's_order": {"agree": 2, "disagree": 0, "too_close_to_tell": 1}, "mean_difference": -0.467, "mean_absolute_difference_as_percent_of_the_mean_size": 1.8, "mean_absolute_difference_in_changes_between_members_as_percent_of_their_mean_size": 21.4}}}, {"quantity": "the polar phase's e33, in C/m²", "methods_and_checks": ["DFT, for one domain at 0 K, from structures that the learned potential PET-MAD proposed. Each functional has its own relaxations. Signs are for an axis along the polarisation, as counted from the fluorite structure. This quantity wasn't checked against measurements in HfO2 or ZrO2."], "members": [{"member": "n = 0 (Zr32O64)", "r²SCAN+rVV10": -1.66, "r²SCAN": -1.48, "PBEsol": -1.56, "LDA": -1.78, "HSE06": -1.41}, {"member": "n = 1 (Zr32O61N2)", "r²SCAN+rVV10": -1.26, "r²SCAN": -1.09, "PBEsol": -1.19, "LDA": -1.39, "HSE06": -1.02}, {"member": "n = 2 (Zr32O58N4)", "note": "In every method the polar cell lies 26 to 28% of the way from the pure phase to the tetragonal phase, so its piezoelectric constants can be far from an undistorted one's. Of two searches for the stress-free polar phase, before any neutral vacancy was added, the less distorted cell was kept, which lay 26% of the way to another phase or variant. The other, at 29%, was 15 meV per formula unit lower in r²SCAN+rVV10.", "r²SCAN": -0.26, "PBEsol": -0.37, "LDA": -0.43, "HSE06": -0.2}]}, {"quantity": "the polar phase's d33 with its plane clamped, in pm/V", "methods_and_checks": ["DFT, for one domain at 0 K, from structures that the learned potential PET-MAD proposed. Each functional has its own relaxations. Signs are for an axis along the polarisation, as counted from the fluorite structure. This quantity wasn't checked against measurements in HfO2 or ZrO2."], "members": [{"member": "n = 0 (Zr32O64)", "r²SCAN+rVV10": -4.43, "r²SCAN": -3.9, "PBEsol": -4.29, "LDA": -4.76, "HSE06": -3.56}, {"member": "n = 1 (Zr32O61N2)", "r²SCAN+rVV10": -3.25, "r²SCAN": -2.8, "PBEsol": -3.17, "LDA": -3.56, "HSE06": -2.51}, {"member": "n = 2 (Zr32O58N4)", "note": "In every method the polar cell lies 26 to 28% of the way from the pure phase to the tetragonal phase, so its piezoelectric constants can be far from an undistorted one's. Of two searches for the stress-free polar phase, before any neutral vacancy was added, the less distorted cell was kept, which lay 26% of the way to another phase or variant. The other, at 29%, was 15 meV per formula unit lower in r²SCAN+rVV10.", "r²SCAN": -0.58, "PBEsol": -0.9, "LDA": -0.97, "HSE06": -0.42}]}, {"quantity": "the tetragonal phase's mean static permittivity", "methods_and_checks": ["DFT, for one domain at 0 K, from structures that the learned potential PET-MAD proposed. Each functional has its own relaxations. Against measurements, the static permittivity of stress-free cells in r²SCAN+rVV10 had errors of −31 to +145% (8 values) in HfO2 and its alloys and −11 to +27% (6 values) in ZrO2 and its alloys."], "members": [{"member": "n = 0 (Zr32O64)", "r²SCAN+rVV10": 48.7, "r²SCAN": 56.8, "PBEsol": 51.5, "LDA": 40.2, "HSE06": 52.3}, {"member": "n = 1 (Zr32O61N2)", "r²SCAN+rVV10": 44.2, "r²SCAN": 50.0, "PBEsol": 47.0, "LDA": 38.6, "HSE06": 46.5}, {"member": "n = 2 (Zr32O58N4)", "r²SCAN+rVV10": 42.6, "r²SCAN": 49.3, "PBEsol": 46.0, "LDA": 37.5, "HSE06": 46.2}], "agreement": {"all methods": {"on_each_member's_sign": {"agree": 3, "disagree": 0}, "on_each_pair's_order": {"agree": 2, "disagree": 0, "too_close_to_tell": 1}}, "r²SCAN against r²SCAN+rVV10": {"on_each_member's_sign": {"agree": 3, "disagree": 0}, "on_each_pair's_order": {"agree": 3, "disagree": 0}, "mean_difference": 6.87, "mean_absolute_difference_as_percent_of_the_mean_size": 15.2, "mean_absolute_difference_in_changes_between_members_as_percent_of_their_mean_size": 37.7}, "PBEsol against r²SCAN+rVV10": {"on_each_member's_sign": {"agree": 3, "disagree": 0}, "on_each_pair's_order": {"agree": 3, "disagree": 0}, "mean_difference": 3.0, "mean_absolute_difference_as_percent_of_the_mean_size": 6.6, "mean_absolute_difference_in_changes_between_members_as_percent_of_their_mean_size": 9.8}, "LDA against r²SCAN+rVV10": {"on_each_member's_sign": {"agree": 3, "disagree": 0}, "on_each_pair's_order": {"agree": 3, "disagree": 0}, "mean_difference": -6.4, "mean_absolute_difference_as_percent_of_the_mean_size": 14.2, "mean_absolute_difference_in_changes_between_members_as_percent_of_their_mean_size": 55.7}, "HSE06 against r²SCAN+rVV10": {"on_each_member's_sign": {"agree": 3, "disagree": 0}, "on_each_pair's_order": {"agree": 2, "disagree": 0, "too_close_to_tell": 1}, "mean_difference": 3.17, "mean_absolute_difference_as_percent_of_the_mean_size": 7.0, "mean_absolute_difference_in_changes_between_members_as_percent_of_their_mean_size": 21.3}}}, {"quantity": "the monoclinic phase's mean static permittivity", "methods_and_checks": ["DFT, for one domain at 0 K, from structures that the learned potential PET-MAD proposed. Each functional has its own relaxations. Against measurements, the static permittivity of stress-free cells in r²SCAN+rVV10 had errors of −31 to +145% (8 values) in HfO2 and its alloys and −11 to +27% (6 values) in ZrO2 and its alloys."], "members": [{"member": "n = 0 (Zr32O64)", "r²SCAN+rVV10": 19.8, "r²SCAN": 20.1, "PBEsol": 20.6, "LDA": 19.5, "HSE06": 19.2}, {"member": "n = 1 (Zr32O61N2)", "r²SCAN+rVV10": 19.7, "r²SCAN": 20.2, "PBEsol": 20.7, "LDA": 19.5, "HSE06": 19.3}, {"member": "n = 2 (Zr32O58N4)", "r²SCAN+rVV10": 19.6, "r²SCAN": 20.1, "PBEsol": 20.6, "LDA": 19.4, "HSE06": 19.3}], "agreement": {"margin": 0.2, "all methods": {"on_each_member's_sign": {"agree": 3, "disagree": 0}, "on_each_pair's_order": {"agree": 0, "disagree": 0, "too_close_to_tell": 3}}, "r²SCAN against r²SCAN+rVV10": {"on_each_member's_sign": {"agree": 3, "disagree": 0}, "on_each_pair's_order": {"agree": 0, "disagree": 0, "too_close_to_tell": 3}, "mean_difference": 0.433, "mean_absolute_difference_as_percent_of_the_mean_size": 2.2, "mean_absolute_difference_in_changes_between_members_as_percent_of_their_mean_size": null}, "PBEsol against r²SCAN+rVV10": {"on_each_member's_sign": {"agree": 3, "disagree": 0}, "on_each_pair's_order": {"agree": 0, "disagree": 0, "too_close_to_tell": 3}, "mean_difference": 0.933, "mean_absolute_difference_as_percent_of_the_mean_size": 4.7, "mean_absolute_difference_in_changes_between_members_as_percent_of_their_mean_size": null}, "LDA against r²SCAN+rVV10": {"on_each_member's_sign": {"agree": 3, "disagree": 0}, "on_each_pair's_order": {"agree": 0, "disagree": 0, "too_close_to_tell": 3}, "mean_difference": -0.233, "mean_absolute_difference_as_percent_of_the_mean_size": 1.2, "mean_absolute_difference_in_changes_between_members_as_percent_of_their_mean_size": null}, "HSE06 against r²SCAN+rVV10": {"on_each_member's_sign": {"agree": 3, "disagree": 0}, "on_each_pair's_order": {"agree": 0, "disagree": 0, "too_close_to_tell": 3}, "mean_difference": -0.433, "mean_absolute_difference_as_percent_of_the_mean_size": 2.2, "mean_absolute_difference_in_changes_between_members_as_percent_of_their_mean_size": null}}}]}